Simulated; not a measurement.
{"formula": "In2Ga5Al", "space_group": "P-1", "property": "Bader charges", "method": {"name": "r²SCAN, with Bader's analysis of the density", "program": "our DFT code", "known_error": "In our tests on over 100 crystals, our DFT code's and VASP's mean charges of an element differed by 0.01 e in the median, and by about 0.3 e at most, in perchlorates, where our DFT code's match a calculation with all the electrons."}, "notes": ["Sites are numbered by element in the order of the structure's list, and are given only where an element's atoms differ by 0.05 e or more.", "A Bader charge is not an oxidation state: in a salt it's usually smaller, and in an alloy it also counts how the atoms share the space.", "Our own script averages the atoms' charges, and gives any maximum of the density on a bond between two like atoms of a non-metal or metalloid to those atoms.", "Electrons between the atoms, as in an electride, count as an atom's unless the density has a maximum there."], "structure": {"cell": {"a": 4.397, "b": 6.038, "c": 6.588, "alpha": 81.88, "beta": 76.18, "gamma": 76.08}, "sites": [["In", "2i", 0.2531, 0.4889, 0.7498], ["Ga", "1a", 0, 0, 0], ["Ga", "2i", 0.1148, 0.7936, 0.377], ["Ga", "2i", 0.3752, 0.214, 0.1328], ["Al", "1f", 0.5, 0, 0.5]], "relaxed_in": "r²SCAN", "starting_structure": "a calculated one from the Alexandria database"}, "values": {"mean_charges_e": {"In": 0.22, "Ga": -0.28, "Al": 0.93}, "charges_of_unlike_sites_e": {"Ga1": -0.04, "Ga2": -0.43, "Ga3": -0.24}, "mean_basin_volumes_Å3": {"In": 23.4, "Ga": 20.8, "Al": 13.4}}, "ground_state": {"method": "r²SCAN", "program": "our DFT code", "energy_above_hull_meV_per_atom": 96, "magnetic_order": "none"}, "run_times": {"this_property": ["Our DFT code, r²SCAN single point with Bader charges (8 atoms, 528 k-points): 18 s on 16 vCPUs (AMD EPYC)."]}}